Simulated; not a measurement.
{"defect": "interstitial H", "place": "9.0 Å from the electrode's outer plane at interface 2, in the amorphous Al₂O₃", "stack": "amorphous Al₂O₃ between Ru(0001) electrodes", "series": ["Interstitial H, in a stack of amorphous Al₂O₃ between Ru(0001) electrodes, by its depth", "Interstitials in the middle of the oxide, in a stack of amorphous Al₂O₃ between Ru(0001) electrodes, by the element", "Interstitial H in the middle of the oxide, for amorphous Al₂O₃ between electrodes, by the electrode"], "model": "The clean cell has 215 atoms and an area of 95 Å², with sides of 9.8 and 9.8 Å. It repeats the electrode and the oxide with no vacuum, so it's a shorted capacitor with two interfaces, whose outer planes of metal are 18.9 Å apart. The electrode is 5 atomic planes of hcp Ru(0001). It has r²SCAN's lattice. The oxide has its exact formula, with no further oxygen for the electrode. So thin a glass lies partly in layers along the electrodes. The learned potential PET-MAD melted the oxide and cooled it over 19 ps to its bulk's density, with springs that kept the electrode whole and the layers from mixing. r²SCAN took the lowest of 3 such stacks, tried 14 local disturbances on it (none of the last round lowered it by over 0.06 eV), and relaxed its atoms and period. It is one model, and a real interface has many structures. A barrier comes from a straight line through the oxide's inner potentials, extended towards the metal, though in a glass they can bend. ", "method": "Plane-wave PAW DFT, with waves that fade out about a cutoff of 510 eV and end at 561, a shifted 2×2×1 k-mesh and 0.2 eV of Gaussian smearing, extrapolated to none. The meta-GGA r²SCAN and the screened hybrid HSE06 each relaxed all the atoms, and the meta-GGA LAK is a single point on r²SCAN's structures. Each functional's last run had a search for lower electronic states, and a free spin unless a note says otherwise. A hybrid gives the oxide the widest gap of these, and is the least suited to the metal. The learned potential PET-MAD relaxed 26 starts at this site. r²SCAN relaxed 3 of the resulting forms, and then the lowest with its ions moved as for a higher and a lower charge. HSE06 began from r²SCAN's lowest, from any near rival of another charge, and with those moves if a level lay near the Fermi level. Before r²SCAN's lowest form was chosen, another learned potential relaxed 64 distortions of the best so far, and r²SCAN relaxed 3 of the new forms that it gave. The lattice is the clean stack's. Every formation energy includes r²SCAN's step to a 4×4×1 mesh, which is +0.01 eV. The oxide's band edges are its bulk's in the same functional, lined up by the potential at its inner atoms. A glass's lie in the tails of its bands. The cell is neutral, so any charge on the defect comes from the electrodes, whose Fermi level sets it. Every value is for this cell's 10.5 × 10¹³ defects per cm², with no correction to a lone defect. Inside the oxide that density favours smaller charges, lowers a positive defect's levels and raises a negative one's. No value has vibrations or temperature.", "known_errors": "Against 10 measured barriers for electrons, in stacks with stoichiometric interfaces, HSE06 was 1.34 eV off on average (42% of their size), mostly too low. That failed our check, as it did no better between like cases than predicting no change. Against 8 measured barriers for electrons, in stacks with oxidised interfaces, HSE06 was 0.80 eV off on average (25% of their size), mostly too low. That failed our check, as it did no better between like cases than predicting no change. A defect's shift of the barrier had the measured sign in 9 of 9 cases in HSE06, as a median over sites, though 7 of those medians were under 0.1 eV. No formation energy or size of a shift was checked. Where this model's barriers differ from a real gate's, a defect inside the oxide can take another charge there, and its energy differs by about its charge times that. In r²SCAN, doubling the cell's area (at one k-point) lowered the formation energies of charged defects inside the oxide by 0.07 to 0.21 eV in HfO₂ (four cases, averaging 3.5% of their mean size) and by 0.4 to 0.5 eV in SiO₂ (three, 23%). It moved two in amorphous Al₂O₃ by −0.1 and +0.7 eV, the second of which had rebuilt the small cell's glass, and two at an interface by up to 0.06 eV. A harder search, from other random starts, agreed within 0.02 eV in 22 of 23 sampled cases, and lowered one O vacancy in a glass by 1.4 eV (23%). Both used only PET-MAD. Further starts from another learned potential lowered 5 of 50 cases by over 0.1 eV, by a median of 0.4 eV (19%) and up to 4.8, and the method says whether this case had those. No search annealed, so a lower form can still be missed, above all in a glass.", "notes": ["In HSE06 and r²SCAN the bonding also changed over 5 Å from the defect (7 bonds), which is particular to this model, and the bands' shifts include that dipole. Atoms there moved by up to 0.7 Å, so in another cell the energy could differ by half an eV or more.", "With a free spin HSE06 makes a false magnet of this electrode (0.30 μB on its average atom), so its values here have no spin.", "In LAK the spins of far atoms differ from the clean stack's, which adds noise to that energy.", "Only places within 3 to 4 Å of one void were tried, and in a glass a search from 1 Å away has ended half an eV apart."], "conventions": "A formation energy exchanges atoms with H₂ molecules. Edges and peaks count from the Fermi level, and the near atoms' places from the defect, with z rising through the oxide from interface 1 to 2. The barrier runs from the Fermi level to the oxide's conduction edge, and HSE06's is for its own relaxed stack. The bands' shift fades towards a far electrode because the two are shorted. A peak is one in the density of Kohn–Sham states on the oxide's atoms near the defect, between −5 and +2.8 eV, and isn't a charge transition level. An orbital of both spins that lay wholly on those atoms would count as two states. The defect's charge state counts from the clean site, and is inferred from the count of electrons, the spin and the electrode's gain of Bader electrons, where those agree. Other charge states are given if they were found within 0.7 eV in r²SCAN, or 0.35 in HSE06. The electrode's gain is a tenth to four fifths of the charge, since the oxide's polarisation offsets part of it, and its outer layer can take part.", "inferred_charge_state": {"HSE06": "+1", "LAK": "+1", "r²SCAN": "+1"}, "agreement_of_the_functionals": {"formation_energy": "within 0.05 eV of zero in some, with a spread of 0.48 eV, or 215% of its mean size"}, "relaxed_structure": {"HSE06": {"bonds_angstrom": {"H216": {"O108": 0.99}}, "new_bonds_between_host_atoms_angstrom": {"Ru2–Al183": 2.48, "Ru63–O201": 2.31, "Ru64–O201": 2.45, "Al87–O129": 1.78, "O89–Al156": 1.95, "O125–Al155": 1.91, "Al140–O178": 1.94}, "broken_bonds_angstrom": {"Al87–O89": 2.75, "O108–Al174": 2.33, "O129–Al183": 3.0, "O178–Al187": 2.74}, "largest_move_of_a_host_atom_angstrom": {"within 5 Å": 0.94, "beyond": 0.74}, "near_atoms_angstrom": {"H216": [0.0, 0.0, 0.0], "O108": [-0.7, -0.21, 0.67], "O120": [0.05, 0.48, -1.62], "Al174": [-1.66, 0.48, -1.34], "O202": [1.4, -1.77, 0.79], "Al156": [-0.48, -2.15, 1.11], "Al131": [-0.87, 0.99, 2.17], "Al83": [1.97, -0.56, 1.98], "O111": [2.81, 0.3, 0.64], "O127": [-0.49, 2.62, 1.54], "O199": [-0.5, -3.03, -0.51], "O96": [0.94, 0.5, 2.97], "O80": [-2.11, 2.2, -0.93], "Al144": [2.97, -1.25, -0.36], "O191": [-3.22, -0.11, -0.55], "Al82": [0.7, 0.99, -3.12], "O118": [2.09, -1.94, -1.76]}}, "r²SCAN": {"bonds_angstrom": {"H216": {"O108": 1.0}}, "new_bonds_between_host_atoms_angstrom": {"Al87–O129": 1.79, "O89–Al156": 1.98, "O125–Al155": 1.95, "O130–Al158": 2.14, "Al140–O178": 2.21}, "broken_bonds_angstrom": {"Al87–O89": 2.72, "O129–Al183": 3.03}, "largest_move_of_a_host_atom_angstrom": {"within 5 Å": 0.83, "beyond": 0.67}}}, "other_minima_without_the_electronic_search": {"HSE06": [{"eV_higher": 0.14, "bonded_to": "one O"}, {"eV_higher": 0.3, "bonded_to": "one O"}], "r²SCAN": [{"eV_higher": 0.08, "bonded_to": "one O"}, {"eV_higher": 0.19, "bonded_to": "one O"}, {"eV_higher": 2.04, "bonded_to": "two Al"}]}, "electrons": {"HSE06": {"those_edges_as_the_layer_of_defects_shifts_them_eV": {"valence": -3.37, "conduction": 2.07}, "peaks_that_it_adds_in_that_gap": "none found", "bader_electrons_gained_by_the_electrode": 0.72, "bader_charges": {"H216": 0.64, "O108": -1.55}, "their_changes_from_the_clean_stack": {"O108": 0.16}, "shift_of_the_oxide's_bands_eV_by_distance_from_that_interface": {"4 Å": -0.02, "6 Å": 0.1, "10 Å": -0.09, "13 Å": -0.1, "15 Å": -0.07}}, "LAK": {"those_edges_as_the_layer_of_defects_shifts_them_eV": {"valence": -2.68, "conduction": 1.81}, "peaks_that_it_adds_in_that_gap": "none found", "bader_electrons_gained_by_the_electrode": 0.8, "bader_charges": {"H216": 0.63, "O108": -1.55}, "their_changes_from_the_clean_stack": {"O108": 0.17}, "spin_on_the_near_atoms_muB": 0.0, "shift_of_the_oxide's_bands_eV_by_distance_from_that_interface": {"4 Å": -0.02, "6 Å": -0.02, "10 Å": -0.04, "13 Å": -0.04, "15 Å": -0.01}}, "r²SCAN": {"those_edges_as_the_layer_of_defects_shifts_them_eV": {"valence": -2.57, "conduction": 1.8}, "peaks_that_it_adds_in_that_gap": "none found", "bader_electrons_gained_by_the_electrode": 0.75, "bader_charges": {"H216": 0.63, "O108": -1.55}, "their_changes_from_the_clean_stack": {"O108": 0.17}, "spin_on_the_near_atoms_muB": 0.0, "shift_of_the_oxide's_bands_eV_by_distance_from_that_interface": {"4 Å": -0.03, "6 Å": -0.03, "10 Å": -0.04, "13 Å": -0.05, "15 Å": -0.01}}}, "run_times": ["search of the defect's forms with the learned potential PET-MAD (216 atoms): 258 s on 16 vCPUs (AMD EPYC).", "relaxation with r²SCAN, 10 runs (215 to 216 atoms): 51 to 757 s each on 16 vCPUs (AMD EPYC, Intel Xeon).", "single point with r²SCAN, 6 runs (215 to 216 atoms): 232 to 1,115 s each on 16 vCPUs (AMD EPYC).", "relaxations with a learned potential, and not DFT (216 atoms): 16 s on one shared H100.", "single point with HSE06, 5 runs (215 to 216 atoms): 44 to 897 s each on one H200.", "single point with HSE06 (215 atoms): 46 s on one H100.", "relaxation with HSE06 (215 atoms): 26 s on one H100.", "relaxation with HSE06, 4 runs (215 to 216 atoms): 23 to 29 s each on one H200.", "single point with LAK, 4 runs (215 to 216 atoms): 1,353 to 3,150 s each on 16 vCPUs (AMD EPYC, Intel Xeon)."]}